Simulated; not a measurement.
{"what": "The least recoil energy that knocks CuCl off a surface, as in sputtering and in the ion step of plasma atomic layer etching", "surface": "bare Cu(111), then modified (added Cl: 12 in the cell, or 18.2 per nm²)", "kick": "It's given to the group CuCl, led by its Cu, with ligands that it shared with its neighbours, along the outward normal. All its atoms get the same velocity, whereas a real collision usually hits one. Of a recoil of the Cu alone, only 64% would be the motion of the group as a whole, so its threshold could be quite different.", "series": "Other records change the material, its ending, the modifier, its coverage, the kicked atoms or the angle.", "method": "Born–Oppenheimer molecular dynamics in plane-wave PAW DFT, with r²SCAN in VASP, a cutoff of 400 eV and no dipole correction. It has a shifted 2×2 mesh, Gaussian smearing of 0.2 eV, whose free energy it follows, and the PAW files Cl and Cu.", "search": "The kicked atoms are given one common velocity, and the rest start still, at 0 K. Velocity Verlet moves them on VASP's forces, with no thermostat and a time step that keeps each move under about 0.1 Å. As bonds stretch, the electrons are solved again from spin-polarised starts, and a lower state is taken. A trial near the threshold then goes back to about where that state became the lower. The energy that it still gains is added to the outward motion of the kicked atoms and their ligands. A trial ends once the leading atom has turned back, or has come clear, with whatever it carries, by 2.5 Å more than the covalent radii's sum and at least 4 Å, or by 0.8 Å less once it's over the whole slab and pulled by under 0.2 eV/Å. One that does neither in 1.6 ps or 700 steps, or that nears the slab's next image, counts as not leaving. One that is clear counts as leaving if it has energy to spare. That is its kinetic energy along the normal, less the binding that remains and the numerical drift of the total energy, of which a hot molecule, or one with atoms that weren't kicked, is charged only its rise's share. The binding comes from the slab and the fragment calculated apart, each neutral and as it stands. Kicks are tried until one that takes it off and one that doesn't lie within 6%. That assumes that a stronger kick never does less, which can fail where the atom runs into others or can take them with it. Where that seemed likely, a weaker kick was tried too.", "limits": "This is one site and one direction, and counts only the first flight. What leaves is taken to be neutral, and the electrons stay in their lowest state that was found. Their total spin is free to change, which a real flight may be too quick for, and would then cost more. There are no vibrations, which would spread the threshold, and no spin–orbit coupling, which would lower it for a heavy open-shell atom. It isn't the ion energy at which sputtering begins, since an ion passes on only part of its energy, and that has to be turned outwards.", "check_against_measurements": "Three thresholds in r²SCAN were checked against electron-beam damage. A threshold's largest part is the energy to free an atom, which was checked by 24 elements' cohesive energies, without zero-point or spin–orbit terms. In r²SCAN those are a mean of 0.36 eV (6%) off, and the differences between elements 0.51 eV (25%), of which 94% have the right sign. The three thresholds meet the marks that were set beforehand, but those differences miss theirs, of 20%, so a comparison between elemental solids is rough. Cu's own cohesive energy is 3.86 eV, 10.7% over the measured one (Kittel, 2005). Its bonds to other elements weren't checked.", "slab": "Cu₆₀Cl₁₂, over 66 Å². The slab was cut from the bulk crystal, with 5 atomic layers. The lowest 2 are held at the bulk's places. The modified layer is the lowest, in r²SCAN+rVV10 in our DFT code, of those that learned potentials proposed after 19,410 trial structures. A plasma leaves a layer that is less ordered, and often thicker. Its lattice is r²SCAN+rVV10's, from our DFT code. Its free atoms were relaxed in r²SCAN in VASP, to a largest force of 0.03 eV/Å.", "threshold_in_r²SCAN": {"no_threshold": "A kick of 5.46 eV lifted a chain or cluster that spans the cell. Every cell is kicked alike, so a lone recoil wouldn't do that, and this cell is too small to give its threshold."}, "the_kicked_atoms": {"about": "In r²SCAN, before the kick. Bonds are judged by distance, up to 1.25 times the covalent radii's sum, but none is counted between a compound's cations, and only one for an H on a non-metal. Bader's charges scatter by about 0.1 e between like atoms.", "kicked_mass_Da": 99.0, "depth_of_the_Cu_under_the_highest_atom_Å": 1.75, "bonds_to_the_rest_Å": {"Cu–Cu": [3.06], "Cu–Cl": [2.32, 2.34, 2.36], "Cl–Cu": [2.29, 2.43]}, "bonds_within_the_group_Å": {"Cu–Cl": [2.28]}, "in_the_way": "Going straight, a kicked Cu would pass 1.96 Å from Cl 68. They're 2.32 Å apart at rest, and their covalent radii sum to 2.34. So it probably has to squeeze past, and the threshold may not be a measure of its bonds alone.", "Bader_charges_e": {"the_kicked_Cu": 0.79, "the_whole_group": 0.23, "mean_of_the_atoms_that_hold_it": {"Cl": -0.54, "Cu": 0.66}}}, "frozen_removal_energy": {"about": "The energy to take the kicked atoms far away with every atom frozen, theirs and the slab's, as single points on the r²SCAN structure. The slab and the free atoms are each neutral, and each the lowest that a few starting spins led to. The other methods start from r²SCAN's electronic states, and only rVV10 has long-range dispersion. Nothing relaxes, so it's more than a desorption energy.", "eV": {"r²SCAN": 3.69, "r²SCAN+rVV10": 4.04, "PBEsol": 3.77, "RPBE": 2.03}, "the_methods": "agree that it costs energy", "spread_eV": 2.01, "spread_%_of_r²SCAN's": 54.6, "moments_in_r²SCAN_μB": {"free CuCl": 0, "the slab that is left": 0.58}, "note": "The slab that is left has 0.3 μB in PBEsol and 0.5 μB in RPBE."}, "trials_in_r²SCAN": [{"kick_eV": 5.46, "outcome": "the Cu lifted a chain or cluster that spans the cell", "after_fs": 600, "steps_calculated": 161, "highest_rise_of_the_group's_centre_Å": 6.54, "gained_by_changes_of_spin_state_eV": 0.06, "drift_of_the_total_energy_%_of_the_kick": 25.1}], "tests_of_the_method": {"The frozen removal energy in r²SCAN on a shifted 4×4 mesh": {"eV": 3.73, "difference_eV": 0.05, "difference_%": 1.3}}, "structure": {"about": "In Å, with atoms counted from 0.", "cell": [[8.721, 0.0, 0.0], [-4.36, 7.553, 0.0], [0.0, 0.0, 27.5]], "symbols": ["Cu", "Cu", "Cu", "Cu", "Cu", "Cu", "Cu", "Cu", "Cu", "Cu", "Cu", "Cu", "Cu", "Cu", "Cu", "Cu", "Cu", "Cu", "Cu", "Cu", "Cu", "Cu", "Cu", "Cu", "Cu", "Cu", "Cu", "Cu", "Cu", "Cu", "Cu", "Cu", "Cu", "Cu", "Cu", "Cu", "Cu", "Cu", "Cu", "Cu", "Cu", "Cu", "Cu", "Cu", "Cu", "Cu", "Cu", "Cu", "Cu", "Cu", "Cu", "Cu", "Cu", "Cu", "Cu", "Cu", "Cu", "Cu", "Cu", "Cu", "Cl", "Cl", "Cl", "Cl", "Cl", "Cl", "Cl", "Cl", "Cl", "Cl", "Cl", "Cl"], "positions": [[-1.454, 2.518, 2.0], [-1.454, 5.035, 2.0], [-3.634, 6.294, 2.0], [0.727, 1.259, 2.0], [0.727, 3.776, 2.0], [2.907, 0.0, 2.0], [2.907, 2.518, 2.0], [2.907, 5.035, 2.0], [0.727, 6.294, 2.0], [5.087, 1.259, 2.0], [5.087, 3.776, 2.0], [7.267, 0.0, 2.0], [-0.727, 1.259, 4.056], [-0.727, 3.776, 4.056], [-2.907, 5.035, 4.056], [1.454, 0.0, 4.056], [1.454, 2.518, 4.056], [-0.727, 6.294, 4.056], [3.634, 1.259, 4.056], [3.634, 3.776, 4.056], [1.454, 5.035, 4.056], [5.814, 0.0, 4.056], [5.814, 2.518, 4.056], [3.634, 6.294, 4.056], [-0.008, 0.007, 6.132], [-0.003, 2.511, 6.185], [-2.169, 3.764, 6.132], [-2.169, 6.287, 6.158], [2.169, 1.253, 6.183], [-0.001, 5.026, 6.186], [4.359, -0.01, 6.174], [4.349, 2.494, 6.156], [2.161, 3.756, 6.132], [2.17, 6.295, 6.169], [6.539, 1.259, 6.183], [4.354, 5.025, 6.104], [-3.65, 6.268, 8.15], [0.709, 1.239, 8.334], [-1.459, 2.512, 8.34], [-1.488, 4.985, 8.244], [2.875, -0.009, 8.239], [0.727, 3.756, 8.342], [0.724, 6.229, 8.274], [5.097, 1.261, 8.249], [2.893, 2.526, 8.24], [2.903, 5.016, 8.173], [7.283, -0.01, 8.242], [5.078, 3.763, 8.165], [-3.904, 6.774, 15.136], [1.998, 1.261, 14.353], [-0.823, 1.255, 10.405], [-0.686, 3.849, 10.408], [-1.373, 6.444, 14.461], [1.5, 2.44, 10.391], [1.647, 4.98, 10.343], [6.62, 0.482, 14.033], [1.384, -0.242, 10.238], [1.99, 3.929, 14.166], [4.379, 5.02, 10.194], [5.683, 2.619, 10.31], [4.358, 0.004, 10.125], [0.661, 4.459, 12.47], [1.255, 0.974, 12.208], [3.629, 3.12, 11.375], [-1.337, -0.947, 11.313], [6.443, 5.35, 11.35], [6.76, 2.111, 12.332], [-2.678, 4.977, 15.242], [-4.668, 8.824, 15.274], [6.882, -1.558, 15.008], [2.817, 2.746, 15.78], [4.303, 0.38, 13.736]], "held_atoms": [0, 1, 2, 3, 4, 5, 6, 7, 8, 9, 10, 11, 12, 13, 14, 15, 16, 17, 18, 19, 20, 21, 22, 23], "kicked_atoms": [55, 69], "direction_of_the_kick": [0, 0, 1], "moves_of_over_0.2_Å_by_the_end_of_the_trial_at_5.46_eV": {"Cu 48": [0.16, -0.8, 4.46], "Cu 49": [-0.2, 0.09, 0.53], "Cu 52": [0.23, -0.33, 5.04], "Cu 55": [0.0, -0.75, 6.73], "Cu 56": [-0.03, 0.1, 0.26], "Cu 57": [-0.43, -0.34, -0.19], "Cu 59": [-0.09, 0.16, -0.1], "Cl 61": [0.0, 0.21, 0.06], "Cl 62": [0.19, -0.53, 0.81], "Cl 65": [-0.02, -0.02, -0.2], "Cl 66": [0.03, 0.02, -0.21], "Cl 67": [-0.02, 2.81, 3.63], "Cl 68": [-1.24, -3.25, 4.36], "Cl 69": [-1.08, 3.04, 6.21], "Cl 70": [-0.71, 0.33, 0.18], "Cl 71": [-0.62, -3.07, 7.47]}}, "run_times": ["r²SCAN relaxation in VASP (72 atoms): 3,036 s on 32 vCPUs (AMD EPYC).", "single point in VASP (r²SCAN), 4 runs (70 to 72 atoms): 647 to 2,293 s each on 32 vCPUs (AMD EPYC, Intel Xeon).", "single points of a free atom or molecule in VASP, in several spin states (r²SCAN) (2 atoms): 118 s on 16 vCPUs (AMD EPYC).", "a leg of a r²SCAN trajectory in VASP, 13 runs (72 atoms): 2,436 to 7,136 s each on 32 vCPUs (AMD EPYC, Intel Xeon).", "single points in VASP (r²SCAN, r²SCAN+rVV10, PBEsol, RPBE), 2 runs (70 to 72 atoms): 612 to 1,922 s each on 32 vCPUs (AMD EPYC, Intel Xeon).", "single points of a free atom or molecule in VASP, in several spin states (r²SCAN, r²SCAN+rVV10, PBEsol, RPBE) (2 atoms): 151 s on 16 vCPUs (AMD EPYC).", "r²SCAN single point in VASP, with Bader's charges by critic2 (72 atoms): 422 s on 32 vCPUs (Intel Xeon)."]}